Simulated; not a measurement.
{"material": "amorphous SiO₂/largely crystalline HfO₂ with an oxide layer of Ac", "family": "dipole layers between amorphous silica and largely crystalline hafnia", "design": {"dopant": "Ac", "codopant": null, "share": 50}, "added_cations_1e14_per_cm2": {"Ac": 7.26}, "method": "Learned potentials made this structure. NEP89 quenched the two films, and PET-MAD relaxed them, and then, with every mass set to 25 u, melted the middle of the stack at 5000 K, held it at 3200 K for 4.5 ps, cooled it to 1400 K in 9 ps and then to 100 K, and relaxed it. r²SCAN at 500 eV (PAW, Γ point, dipole correction) then relaxed it for up to 12 steps, towards 0.12 eV/Å. Atoms tagged 0 stayed where the potentials put them, and those tagged 2 moved as one body. The undoped stacks' and crystalline oxides' values were calculated beforehand in the DFT code, with the same PAW files. A threshold shift is the vacuum step of a blank, which is the same stack with a layer of HfO₂, less this stack's.", "check_against_measurements": "This method missed its check: for six elements, differences between mean shifts were 0.32 V off, where 0.25 was allowed and predicting no change gives 0.44. That supports a large change's direction, and not its size. The other quantities are unchecked. No measured shift was compared for Ac.", "limits": "There is no silicon channel, gate metal or fixed charge, and the layer was put at the interface by hand. The potentials have no explicit long-range electrostatics. PET-MAD's energies favour large dipoles more than r²SCAN's do, so it probably exaggerates differences between layers. The slab's free faces can set its gap. The melt's height is fixed by an assumed volume for each oxide, which the added thickness mostly repeats.", "note": "This is one small glass. Its step scatters from glass to glass by 0.6 to 1.2 V, depending on the layer, so only the mean of many is a prediction. A state's shares are as the DFT code divides it among the atoms, and another division would give other shares.", "zero_of_the_shifts": "The blank only adds HfO₂ to HfO₂, which should shift nothing, yet its vacuum step lies 0.26 ± 0.05 V from that of the stack with no layer, for an unknown cause. So the zero of these shifts is unsure by about that much, and those from the blank were mostly more negative than the measured ones.", "threshold_shift_of_all_cells_V": {"mean": -0.705, "standard_error": 0.076, "cells": 128, "mean_from_the_stack_with_no_layer": -0.44}, "r2SCAN": {"vacuum_step_hafnia_less_silica_eV": -0.994, "slab_gap_eV": 4.188, "highest_filled_state_shares": {"Si": 0.03, "O": 0.93, "Hf": 0.0, "Ac": 0.04}, "lowest_empty_state_shares": {"Si": 0.04, "O": 0.59, "Hf": 0.15, "Ac": 0.22}, "threshold_shift_V": 0.373, "largest_force_left_eV_per_angstrom": 0.184, "dopants": {"Ac": {"effective_coordination_number": 5.59, "oxygen_bond_angstrom": 2.521, "share_of_its_oxygens_on_Si": 0.59, "share_of_its_oxygens_on_Hf": 0.54}}, "Si_O_Si_bridges": 38, "oxygens_on_one_Si": 19, "O_O_bonds": 0}, "structure_from_the_learned_potentials": {"cell_angstrom": [10.5, 10.5, 30.0], "elements": "Si O O Si Si O O O O Si O O O Si O Si O Si O O O O Si O Si Si Si Si O O Si O O O Si Si Si Si O O O O Si O O O Si O O O O O O O O Si O O O O O O O O O Si O Si O Si O Si O O O Hf O O Hf O Hf Hf Hf O O Hf Hf O Hf O O O Hf O Hf O O O O O Hf Hf O O Hf O Hf O O O O O O Hf Hf O O Hf O O O O O Hf O Hf O O O Hf O Hf O O O Hf Hf O O Hf O O O O Ac O Ac Ac Ac O O Ac O O O O O Ac O O O Ac O Ac", "tags": "01111010111010101101110001110011001101001000010100111111110111100010000121221121212121122221121111212221221111211112212212112222221221121211212111111111111111111111", "positions_angstrom": [[6.169, 8.598, 8.49], [0.591, 9.968, 11.802], [9.664, 3.125, 9.742], [9.611, 9.888, 11.147], [7.39, 5.931, 11.647], [3.147, 6.063, 6.731], [3.324, 5.426, 10.641], [7.966, 6.501, 5.987], [5.282, 8.448, 9.875], [8.494, 6.547, 16.275], [8.287, 8.163, 16.049], [3.481, 0.656, 8.15], [8.295, 4.567, 11.385], [1.668, 5.991, 7.421], [5.65, 9.947, 12.249], [1.436, 3.488, 6.122], [2.602, 9.715, 13.711], [1.256, 2.869, 12.908], [7.749, 8.847, 8.681], [1.683, 7.189, 11.691], [5.218, 0.958, 10.137], [4.431, 7.79, 12.082], [9.06, 3.06, 6.467], [9.16, 4.525, 7.112], [2.323, 1.757, 8.338], [9.809, 4.093, 11.014], [4.276, 6.19, 11.937], [1.681, 6.22, 10.468], [2.502, 4.258, 5.109], [5.231, 5.897, 5.331], [8.635, 7.729, 9.431], [7.641, 6.873, 10.367], [0.892, 1.212, 8.86], [1.892, 6.64, 8.901], [4.66, 9.191, 11.207], [3.352, 10.367, 15.036], [6.396, 6.218, 6.475], [2.074, 10.345, 12.277], [6.425, 4.864, 7.412], [9.197, 1.808, 7.501], [7.107, 5.764, 15.829], [5.918, 7.503, 7.33], [6.14, 3.351, 6.835], [2.119, 2.193, 6.786], [5.834, 2.175, 7.904], [2.87, 2.927, 9.404], [3.899, 4.96, 5.758], [4.085, 5.061, 16.121], [10.445, 3.09, 5.527], [4.702, 3.563, 6.086], [3.178, 9.916, 11.168], [2.07, 3.746, 11.835], [0.346, 5.257, 10.59], [1.469, 3.321, 14.417], [5.787, 5.603, 11.684], [3.312, 3.626, 10.801], [1.904, 1.416, 12.633], [9.224, 0.636, 10.061], [7.493, 2.953, 5.952], [4.589, 3.166, 11.583], [7.839, 6.582, 13.022], [9.74, 8.493, 10.303], [5.896, 0.378, 17.751], [9.209, 6.753, 8.319], [0.376, 6.528, 6.5], [5.028, 0.92, 8.569], [8.417, 9.98, 12.199], [9.854, 1.72, 8.983], [5.696, 10.062, 8.069], [9.309, 6.097, 6.87], [1.32, 4.409, 7.481], [2.83, 5.759, 16.88], [7.42, 10.085, 23.074], [5.885, 6.383, 20.109], [2.166, 2.349, 24.839], [5.67, 3.72, 23.364], [6.73, 2.917, 13.417], [0.735, 0.393, 19.865], [3.922, 6.304, 24.467], [0.079, 8.351, 19.087], [2.17, 3.719, 23.366], [9.246, 10.152, 15.708], [9.169, 8.971, 23.367], [3.65, 0.522, 19.671], [5.673, 5.159, 24.89], [7.37, 2.527, 20.771], [0.324, 7.366, 20.789], [7.419, 7.559, 22.882], [0.422, 6.306, 24.467], [0.417, 7.558, 22.882], [9.17, 7.6, 24.84], [5.95, 1.098, 20.633], [5.478, 10.001, 19.479], [5.672, 10.409, 24.889], [2.241, 4.528, 19.426], [6.244, 2.91, 16.115], [3.916, 3.346, 19.04], [9.226, 3.56, 21.213], [2.167, 7.599, 24.842], [8.844, 1.122, 20.429], [2.169, 8.97, 23.368], [7.422, 6.305, 24.466], [3.915, 7.558, 22.883], [0.613, 5.752, 19.635], [0.42, 1.056, 24.464], [0.42, 10.083, 23.076], [0.25, 2.076, 20.736], [5.615, 8.736, 21.277], [2.155, 8.328, 21.018], [2.301, 0.081, 16.251], [0.416, 2.307, 22.88], [2.912, 5.641, 20.903], [0.291, 3.229, 19.04], [5.856, 0.964, 15.949], [7.338, 7.578, 20.768], [9.17, 10.409, 24.89], [3.914, 2.307, 22.881], [9.31, 4.807, 19.367], [0.422, 4.835, 23.077], [2.171, 10.408, 24.891], [2.132, 3.024, 21.038], [5.667, 2.35, 24.835], [4.246, 8.457, 19.063], [4.024, 7.233, 20.7], [2.173, 5.157, 24.891], [3.92, 1.056, 24.465], [9.167, 2.35, 24.836], [3.92, 4.834, 23.076], [5.668, 7.6, 24.838], [9.17, 3.721, 23.364], [3.396, 6.033, 18.412], [7.421, 1.057, 24.463], [3.919, 10.083, 23.077], [9.241, 8.764, 21.25], [3.637, 5.723, 13.304], [5.67, 8.971, 23.366], [4.103, 2.204, 20.679], [7.416, 2.31, 22.879], [5.643, 3.533, 21.257], [9.338, 9.927, 19.424], [9.171, 5.159, 24.89], [7.624, 3.632, 19.093], [7.421, 4.836, 23.074], [9.874, 10.486, 17.548], [6.6, 8.441, 13.973], [10.491, 9.171, 14.664], [8.354, 3.739, 14.761], [2.157, 9.357, 18.424], [5.77, 4.83, 17.948], [8.872, 6.253, 20.682], [7.434, 9.059, 19.346], [6.867, 1.461, 11.594], [8.698, 5.948, 17.806], [2.194, 7.068, 16.201], [9.687, 5.95, 15.315], [10.201, 3.209, 12.38], [4.721, 9.561, 15.362], [1.005, 7.187, 14.133], [9.637, 1.723, 15.452], [1.779, 4.538, 17.246], [4.037, 1.381, 14.895], [1.092, 2.276, 16.64], [7.351, 0.079, 14.991], [4.519, 3.686, 14.142]]}, "structure_after_r2SCAN": {"cell_angstrom": [10.5, 10.5, 30.0], "elements": "Si O O Si Si O O O O Si O O O Si O Si O Si O O O O Si O Si Si Si Si O O Si O O O Si Si Si Si O O O O Si O O O Si O O O O O O O O Si O O O O O O O O O Si O Si O Si O Si O O O Hf O O Hf O Hf Hf Hf O O Hf Hf O Hf O O O Hf O Hf O O O O O Hf Hf O O Hf O Hf O O O O O O Hf Hf O O Hf O O O O O Hf O Hf O O O Hf O Hf O O O Hf Hf O O Hf O O O O Ac O Ac Ac Ac O O Ac O O O O O Ac O O O Ac O Ac", "tags": "01111010111010101101110001110011001101001000010100111111110111100010000121221121212121122221121111212221221111211112212212112222221221121211212111111111111111111111", "positions_angstrom": [[6.169, 8.598, 8.49], [0.756, 9.973, 11.674], [9.731, 3.168, 9.623], [9.766, 9.854, 11.077], [7.366, 5.852, 11.571], [3.147, 6.063, 6.731], [3.273, 5.385, 10.587], [7.966, 6.501, 5.987], [5.312, 8.394, 9.866], [8.868, 6.538, 16.295], [8.538, 8.119, 15.996], [3.481, 0.656, 8.15], [8.265, 4.535, 11.175], [1.668, 5.991, 7.421], [5.762, 9.692, 12.303], [1.436, 3.488, 6.122], [2.825, 9.714, 13.643], [1.237, 2.86, 12.818], [7.749, 8.847, 8.681], [1.672, 7.166, 11.688], [5.294, 0.953, 10.13], [4.323, 7.697, 12.011], [9.06, 3.06, 6.467], [9.16, 4.525, 7.112], [2.323, 1.757, 8.338], [9.796, 4.098, 10.914], [4.265, 6.108, 11.828], [1.65, 6.217, 10.456], [2.502, 4.258, 5.109], [5.231, 5.897, 5.331], [8.692, 7.769, 9.427], [7.802, 7.002, 10.528], [0.892, 1.212, 8.86], [1.892, 6.64, 8.901], [4.716, 9.095, 11.23], [3.596, 10.421, 14.916], [6.396, 6.218, 6.475], [2.193, 10.359, 12.249], [6.425, 4.864, 7.412], [9.197, 1.808, 7.501], [7.53, 5.707, 15.839], [5.918, 7.503, 7.33], [6.14, 3.351, 6.835], [2.119, 2.193, 6.786], [5.834, 2.175, 7.904], [2.931, 2.94, 9.317], [3.899, 4.96, 5.758], [4.769, 5.403, 15.966], [10.445, 3.09, 5.527], [4.702, 3.563, 6.086], [3.308, 9.952, 11.143], [1.963, 3.646, 11.627], [0.292, 5.306, 10.551], [1.394, 3.441, 14.287], [5.761, 5.603, 11.411], [3.309, 3.603, 10.748], [1.92, 1.399, 12.705], [9.259, 0.661, 10.082], [7.493, 2.953, 5.952], [4.547, 3.186, 11.597], [7.668, 6.212, 13.091], [9.911, 8.562, 10.093], [6.604, 0.196, 17.521], [9.209, 6.753, 8.319], [0.376, 6.528, 6.5], [5.028, 0.92, 8.569], [8.61, 9.81, 12.15], [9.854, 1.72, 8.983], [5.696, 10.062, 8.069], [9.309, 6.097, 6.87], [1.32, 4.409, 7.481], [3.467, 5.793, 16.837], [8.124, 9.868, 22.814], [6.518, 6.178, 19.997], [2.87, 2.133, 24.58], [6.375, 3.504, 23.105], [6.921, 2.916, 13.301], [1.403, 0.342, 19.45], [4.626, 6.088, 24.208], [0.845, 8.232, 18.879], [2.874, 3.503, 23.107], [9.442, 10.09, 15.52], [9.874, 8.755, 23.107], [4.382, 0.364, 19.434], [6.377, 4.943, 24.631], [8.079, 2.316, 20.507], [1.166, 7.144, 20.526], [8.123, 7.343, 22.623], [1.126, 6.09, 24.208], [1.121, 7.342, 22.623], [9.874, 7.384, 24.58], [6.655, 0.92, 20.383], [6.207, 9.814, 19.241], [6.376, 10.193, 24.63], [2.811, 4.387, 19.244], [6.548, 2.828, 16.03], [4.523, 3.236, 18.889], [9.901, 3.386, 20.979], [2.871, 7.383, 24.582], [9.567, 0.907, 20.308], [2.873, 8.754, 23.109], [8.126, 6.089, 24.207], [4.619, 7.342, 22.624], [1.182, 5.642, 19.159], [1.124, 0.84, 24.205], [1.124, 9.867, 22.817], [0.92, 1.904, 20.491], [6.311, 8.546, 21.032], [2.886, 8.304, 20.814], [2.545, 0.242, 16.1], [1.12, 2.091, 22.621], [3.123, 5.714, 20.761], [0.941, 3.14, 18.866], [6.194, 0.9, 15.796], [8.044, 7.372, 20.52], [9.874, 10.193, 24.631], [4.618, 2.091, 22.621], [9.91, 4.717, 19.206], [1.126, 4.619, 22.818], [2.875, 10.192, 24.631], [2.808, 2.902, 20.848], [6.372, 2.134, 24.576], [4.958, 8.299, 18.826], [4.645, 7.066, 20.418], [2.877, 4.941, 24.632], [4.625, 0.84, 24.206], [9.871, 2.134, 24.576], [4.624, 4.618, 22.817], [6.372, 7.384, 24.579], [9.874, 3.505, 23.105], [4.027, 5.936, 18.42], [8.125, 0.841, 24.204], [4.624, 9.867, 22.817], [9.972, 8.551, 21.014], [3.671, 5.626, 13.218], [6.374, 8.755, 23.106], [4.792, 2.026, 20.436], [8.12, 2.094, 22.62], [6.36, 3.34, 20.999], [10.041, 9.74, 19.206], [9.875, 4.943, 24.631], [8.354, 3.395, 18.818], [8.125, 4.62, 22.815], [10.174, 10.406, 17.336], [6.612, 8.129, 14.197], [10.768, 9.158, 14.558], [8.636, 3.796, 14.544], [2.876, 9.264, 18.107], [6.378, 4.682, 17.848], [9.611, 6.058, 20.603], [8.132, 8.862, 19.136], [6.999, 1.205, 11.681], [9.019, 6.018, 17.872], [2.717, 7.122, 16.331], [10.09, 5.952, 15.388], [10.164, 3.182, 12.269], [4.833, 9.523, 15.478], [1.432, 7.149, 14.2], [9.75, 1.642, 15.266], [2.56, 4.423, 17.056], [4.402, 1.326, 14.654], [1.207, 2.216, 16.489], [7.51, -0.082, 14.735], [4.796, 3.7, 14.102]]}, "run_times": ["melt and quench of 2 cells with the learned potential PET-MAD, 64 runs (164 atoms): 2,915 to 5,634 s each on 4 vCPUs (AMD EPYC, Intel Xeon).", "r²SCAN relaxation, 128 runs (164 atoms): 361 to 2,056 s each on 16 vCPUs (AMD EPYC, Intel Xeon).", "HSE06 single point, 4 runs (164 atoms): 862 to 1,192 s each on 16 vCPUs (AMD EPYC)."]}